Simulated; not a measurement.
{"formula": "LaRu2Sb2", "space_group": "I4/mmm", "property": "relaxed structure and formation energy", "method": {"name": "r²SCAN", "program": "dft", "known_error": "On compounds other than oxides and halides in our tests, it missed measured formation enthalpies by 0.06 eV per atom and volumes by 1.6% on average. Its competing phases and elements may have used any of our builds. Put on one zero, their energies agreed within 0.13 meV per atom in nine of ten, but about one magnetic run in fifty ended in another state."}, "notes": ["A learned potential took the relaxation's first steps, and DFT finished it. No distortion of lower symmetry was looked for, except any that an order of spins or orbitals brings, so the crystal may be unstable against one.", "The values with spin–orbit coupling rest on a further run, with no atom moved. All the others leave it out.", "The hull is built from a list of measured and predicted phases of these elements, in the same method. Most of those were relaxed by a learned potential and then loosely by DFT, which in a few left the potential's cell as it was.", "In our tests the cohesive energies of 22 transition metals missed by 0.4 eV per atom on average, and a compound carries its elements' errors in proportion.", "The states at the Fermi level are averaged over about 0.1 eV.", "The formation energy is relative to double hcp La, hcp Ru and rhombohedral Sb.", "Our list of phases has no other structure of this formula, so none was compared."], "values": {"formation_energy_eV_per_atom": -0.598, "energy_above_hull_meV_per_atom": 102, "cohesive_energy_eV_per_atom": 4.92, "band_gap_eV": 0.0, "states_at_fermi_level_per_eV_per_atom": 0.44, "unenhanced_sommerfeld_coefficient_mJ_per_K2_per_mol_of_atoms": 1.04, "density_g_per_cm3": 8.81, "volume_Å3_per_atom": 22.03, "magnetic_order": "none", "formation_energy_with_spin_orbit_eV_per_atom": -0.594, "band_gap_with_spin_orbit_eV": 0.0, "states_at_fermi_level_with_spin_orbit_per_eV_per_atom": 0.44, "dimensions_of_bonding": 3, "is_polar": false, "nearest_neighbours_Å": {"Ru–Sb": 2.58, "La–Sb": 3.48}, "neighbours": {"La": "8 Sb at 3.48 Å and 8 Ru at 3.56 Å [2 more Sb at 4.09 Å]", "Ru": "4 Sb at 2.58 Å, 4 Ru at 3.14 Å and 4 La at 3.56 Å", "Sb": "4 Ru at 2.58 Å, 1 Sb at 2.97 Å and 4 La at 3.48 Å [1 more La at 4.09 Å]"}, "lowest_mixture_of_other_formulas": [{"formula": "LaSb", "space_group": "Fm-3m", "share_of_atoms": 0.4, "formation_energy_eV_per_atom": -1.534, "structure_is_from": "the Materials Project"}, {"formula": "RuSb2", "space_group": "Pnnm", "share_of_atoms": 0.3, "formation_energy_eV_per_atom": -0.286, "structure_is_from": "the Materials Project"}, {"formula": "Ru", "share_of_atoms": 0.3}], "energy_above_that_mixture_meV_per_atom": 102}, "structure": {"cell": {"a": 4.447, "c": 11.14}, "sites": [["La", "2a", 0, 0, 0], ["Ru", "4d", 0, 0.5, 0.25], ["Sb", "4e", 0, 0, 0.3668]], "relaxed_in": "r²SCAN", "before_relaxation": {"source": "a calculated one from the Alexandria database", "space_group": "I4/mmm", "cell": {"a": 4.464, "c": 11.174}, "sites": [["La", "2a", 0, 0, 0], ["Ru", "4d", 0, 0.5, 0.25], ["Sb", "4e", 0, 0, 0.3677]]}}, "notes_on_the_results": {"notes": ["The relaxed crystal is itself among the listed phases, one built by analogy with a form of LaRu₂As₂.", "No lower state came from starting with parallel or opposed spins."]}, "run_times": {"relaxation_and_ground_state": ["The learned potential PET-MAD, first guess at the structure, which DFT may not use (5 atoms): 8 s on 4 vCPUs (Intel Xeon).", "r²SCAN single point, 11 runs: from 5 s (5 atoms, 288 k-points, light settings) to 24 s (10 atoms, 144 k-points, spin-polarised, light settings) on 4 vCPUs, summing to 2.1 min.", "r²SCAN relaxation (5 atoms, 400 k-points, 5 steps): 15 s on 4 vCPUs (Intel Xeon).", "r²SCAN single point with band energies (5 atoms, 400 k-points, bands at 184 k-points): 11 s on 4 vCPUs (Intel Xeon).", "r²SCAN single point with density of states (5 atoms, 243 k-points, 1,944-point k-mesh for the density of states): 22 s on 4 vCPUs (AMD EPYC).", "r²SCAN+SOC single point with density of states (5 atoms, 243 k-points, 1,944-point k-mesh for the density of states): 13 s on 16 vCPUs (Intel Xeon).", "Together these used 16 vCPU-minutes."]}}